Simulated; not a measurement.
{"formula": "CoBPO4(OH)2", "space_group": "P3_121", "property": "band gap", "method": {"name": "HSE06, without phonons or spin–orbit coupling", "program": "dft", "known_error": "In our tests on 44 magnetic insulators of 3d metals, HSE06 missed the measured gap, mostly an edge of absorption, by 0.7 eV on average, and was usually too wide."}, "notes": ["Excitations within a partly filled d shell can absorb light far below this gap.", "The remaining notes are on the crystal's structure and ground state.", "r²SCAN+U can choose the wrong magnetic order, or give one to a crystal that really has none."], "caution": "The crystal's structure or ground state is in some doubt; see the notes after the results.", "structure": {"cell": {"a": 7.467, "c": 12.713}, "sites": [["Co", "3a", 0.1346, 0, "1/3"], ["Co", "3b", 0.2387, 0, "5/6"], ["H", "6c", 0.1074, 0.6437, 0.333], ["H", "6c", 0.2699, 0.5669, 0.0776], ["B", "6c", 0.2586, 0.5675, 0.5421], ["P", "6c", 0.0691, 0.3202, 0.9046], ["O", "6c", 0.0247, 0.2158, 0.3302], ["O", "6c", 0.0765, 0.4732, 0.4716], ["O", "6c", 0.0901, 0.8823, 0.4865], ["O", "6c", 0.1682, 0.7554, 0.2826], ["O", "6c", 0.2142, 0.5513, 0.1483], ["O", "6c", 0.2467, 0.7295, 0.607]], "relaxed_in": "r²SCAN+U (U = 2.3 eV on Co)", "starting_structure": "a calculated one from the Materials Project"}, "values": {"band_gap_eV": 5.07, "gap_type": "direct", "valence_top_at": "M", "conduction_bottom_at": "M", "least_direct_gap_eV": 5.07, "sizes_of_the_largest_moments_within_atomic_spheres_μB": {"Co": 2.66}}, "ground_state": {"method": "r²SCAN+U", "program": "dft", "energy_above_hull_meV_per_atom": 0, "band_gap_eV": 3.97, "magnetic_order": "ferromagnetic", "kind_of_order_is_decided_in_this_method": false}, "notes_on_the_results": {"notes": ["Both edges belong to the minority spin.", "The remaining notes are on the crystal's structure and ground state.", "The magnetic order is undecided, since the lowest states are too close to rank with confidence."]}, "run_times": {"this_property": ["HSE06 single point with band energies (66 atoms, 9 k-points, bands at 4 k-points, spin-polarised): 1.7 min on 32 vCPUs (AMD EPYC)."]}}